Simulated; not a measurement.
{"formula": "FeNi2", "space_group": "C2/m", "property": "relaxed structure and formation energy", "method": {"name": "r²SCAN", "program": "dft", "known_error": "On magnetic metals in our tests, it missed measured formation enthalpies by 0.08 eV per atom and volumes by 2% on average. Its competing phases and elements may have used any of our builds. Put on one zero, their energies agreed within 0.13 meV per atom in nine of ten, but about one magnetic run in fifty ended in another state."}, "notes": ["A learned potential took the relaxation's first steps, and DFT finished it. No distortion of lower symmetry was looked for, except any that an order of spins or orbitals brings, so the crystal may be unstable against one.", "The hull is built from a list of measured and predicted phases of these elements, in the same method. Most of those were relaxed by a learned potential and then loosely by DFT, which in a few left the potential's cell as it was.", "In our tests the cohesive energies of 22 transition metals missed by 0.4 eV per atom on average, and a compound carries its elements' errors in proportion.", "The states at the Fermi level are averaged over about 0.1 eV.", "A label such as Ni1 counts that element's sites, in the structure's order.", "The formation energy is relative to ferromagnetic bcc Fe and ferromagnetic fcc Ni.", "r²SCAN puts the magnetic metals Cr, Fe and Co too low in energy beside many of their compounds, so one that has been made can seem unstable, most of all where that element is among its competing phases. In our tests, the formation energies of CoSb, Co₂P, Zr₂Co, HfCo₂, FeGe, FeSi and Cr₃Si lay about 0.1 to 0.2 eV per atom above measured ones, but those of Pt's alloys with Cr or Fe (CrPt₃, FePt, FePt₃ and Fe₃Pt) lay about as far below.", "r²SCAN can give a metal moments that are too large, or that the real one lacks, and can choose the wrong order."], "values": {"formation_energy_eV_per_atom": -0.059, "energy_above_hull_meV_per_atom": 62, "cohesive_energy_eV_per_atom": 4.72, "band_gap_eV": 0.0, "states_at_fermi_level_per_eV_per_atom": 0.82, "unenhanced_sommerfeld_coefficient_mJ_per_K2_per_mol_of_atoms": 1.92, "density_g_per_cm3": 8.72, "volume_Å3_per_atom": 11.0, "magnetic_order": "ferromagnetic", "kind_of_order_is_decided_in_this_method": true, "net_moment_μB_per_formula_unit": 4.36, "dimensions_of_bonding": 3, "is_polar": false, "nearest_neighbours_Å": {"Ni–Ni": 2.41, "Fe–Ni": 2.46}, "neighbours": {"Fe": "8 Ni at 2.46 to 2.51 Å and 4 Fe (2 at 2.50 and 2 at 2.63 Å) [cuboctahedron]", "Ni1": "8 Ni at 2.48 to 2.51 Å and 4 Fe (2 at 2.49, 1 at 2.50 and 1 at 2.51 Å) [cuboctahedron]", "Ni2": "8 Ni at 2.41 to 2.59 Å and 4 Fe (2 at 2.46 and 2 at 2.47 Å) [cuboctahedron]"}, "lowest_mixture_of_other_formulas": [{"formula": "FeNi3", "space_group": "Pm-3m", "share_of_atoms": 0.667, "formation_energy_eV_per_atom": -0.13, "structure_is_from": "the Materials Project"}, {"formula": "FeNi", "space_group": "P4/mmm", "share_of_atoms": 0.333, "formation_energy_eV_per_atom": -0.105, "structure_is_from": "the Materials Project"}], "energy_above_that_mixture_meV_per_atom": 62}, "measured": ["Measured on FeNi2 (awaruite, Pm-3m): density 8.1 g/cm³ (natural mineral, specific gravity, minor Co, S and SiO2).", "Measured on FeNi2 (alloy, Fm-3m): saturation moment per atom 1.444 μB (2 K, SQUID)."], "structure": {"cell": {"a": 10.856, "b": 2.502, "c": 5.003, "beta": 103.78}, "sites": [["Fe", "4i", 0.1595, 0, 0.0845], ["Ni", "4i", 0.1698, 0, 0.5911], ["Ni", "4i", 0.4989, 0, 0.2581]], "relaxed_in": "r²SCAN", "before_relaxation": {"source": "a calculated one from the Alexandria database", "space_group": "C2/m", "cell": {"a": 10.933, "b": 2.503, "c": 5.043, "beta": 103.55}, "sites": [["Fe", "4i", 0.1624, 0, 0.0845], ["Ni", "4i", 0.169, 0, 0.5877], ["Ni", "4i", 0.4986, 0, 0.2545]]}}, "notes_on_the_results": {"notes": ["Another structure of this formula, one from Alexandria in space group I4_1/amd, lies 47 meV per atom below the crystal. That structure has a formation energy of −0.106 eV per atom and 10.9 Å³ per atom, and is listed with 12 atoms in its primitive cell. On its own mesh of k-points, that structure's gap is zero in r²SCAN."]}, "run_times": {"relaxation_and_ground_state": ["The learned potential PET-OMat, first guess at the structure, which DFT may not use (6 atoms): 10 s on 4 vCPUs (AMD EPYC).", "r²SCAN single point, 6 runs (6 atoms): from 8 s (135 k-points, spin-polarised) to 30 s (756 k-points, spin-polarised, light settings) on 4 vCPUs (AMD EPYC), summing to 1.9 min.", "r²SCAN single point, 16 runs (spin-polarised): from 9 s (6 atoms, 864 k-points, light settings) to 96 s (24 atoms, 192 k-points, light settings) on 16 vCPUs, summing to 5.3 min.", "r²SCAN relaxation, 4 runs (spin-polarised): from 12 s (6 atoms, 600 k-points, 6 steps) to 25 s (12 atoms, 288 k-points, 7 steps) on 16 vCPUs (AMD EPYC), summing to 77 s.", "r²SCAN single point with band energies, 2 runs (6 atoms, 1,440 k-points, bands at 430 k-points, spin-polarised): 30 s each on 16 vCPUs (Intel Xeon).", "Together these used 2.2 vCPU-hours."]}}